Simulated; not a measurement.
{"formula": "Sr3Sn2N2", "space_group": "P2_1/m", "property": "optical response and colour of a metal", "method": {"name": "r²SCAN+rVV10", "program": "dft", "known_error": "In our tests on 21 metals, its reflectance near 633 nm missed the measured one by 4 percentage points in the median, but by 19 to 28 in copper, TiN and AuAl₂, and in an earlier test by 38 in VN."}, "notes": ["The spectrum is that of independent particles, without local fields or spin–orbit coupling. The free electrons' damping isn't calculated, but taken as 0.1 eV. The transitions between bands are smeared by 0.1 eV, and their lifetimes, which would smooth peaks and dips, are left out.", "A reflectance is a flat surface's at normal incidence, and the colour is that of its mirror reflection in daylight. They and ε are means over polarisations. The film is free-standing and has that mean ε, and the sunlight is AM1.5G. The sphere is far smaller than the wavelength, and a value for a range is a mean over photon energy. The dip is the lowest clear local minimum from 390 to 750 nm, and its place is only rough.", "The lowest plasmon is taken as the first energy at which ε₁ rises through zero with an ε₂ under 2, or under 5 if that zero is sharp. The strongest peak of energy loss can lie far higher. Over 8 eV ε₁ often grazes zero, so the plasmon can be many eV wide, and another zero could have counted. Its energy hasn't been tested against measurement."], "caution": "Some of these results are doubtful; see the notes after them.", "structure": {"cell": {"a": 9.384, "b": 3.971, "c": 9.975, "beta": 111.52}, "sites": [["Sr", "2e", 0.0116, 0.25, 0.1642], ["Sr", "2e", 0.6381, 0.25, 0.8583], ["Sr", "2e", 0.8326, 0.25, 0.4472], ["Sn", "2e", 0.2732, 0.25, 0.8487], ["Sn", "2e", 0.3966, 0.25, 0.4347], ["N", "2e", 0.0669, 0.25, 0.6696], ["N", "2e", 0.1797, 0.25, 0.0124]], "relaxed_in": "r²SCAN+rVV10", "starting_structure": "a guess, made by putting other elements into another crystal's structure, and relaxing or resizing it with learned potentials"}, "values": {"unscreened_plasma_energy_of_free_electrons_eV": 2.67, "least_unscreened_plasma_energy_over_polarisations_eV": 0.46, "polarisation_of_plasmon_and_onset": "in the direction in which the crystal conducts best", "lowest_plasmon_eV": 11.41, "interband_onset_eV": null, "reflectance_percent": {"450 nm": 33, "550 nm": 32, "633 nm": 32, "650 nm": 31}, "permittivity_at_633_nm": {"ε1": 9.9, "ε2": 6.9}, "dip_in_reflectance": {"wavelength_nm": 510, "reflectance_percent": 29}, "interband_ε2": {"0.5 eV": 2.9, "0.75 eV": 2.8, "1 eV": 0.99, "1.25 eV": 1.9, "1.5 eV": 2.7, "2 eV": 7.7, "3 eV": 7.3, "5 eV": 6.0}, "colour_CIELAB": {"L*": 63, "a*": 3, "b*": -1, "C*": 3}, "sunlight_absorbed_by_an_opaque_piece_percent": 65, "daylight_through_a_10_nm_film_percent": 51, "width_of_hyperbolic_range_eV": 1.03, "absorption_of_a_small_sphere_in_water_um2_per_um3": {"400 to 700 nm": 13, "700 to 1350 nm": 8.3}, "mean_interband_ε2_from_800_to_2500_nm": 2.1}, "ground_state": {"method": "r²SCAN+rVV10", "program": "dft", "energy_above_hull_meV_per_atom": 30, "magnetic_order": "none"}, "notes_on_the_results": {"notes": ["The free electrons' plasma energy is 2.67 eV (4.5 along b, 0.8 at 20° from c and 0.5 at 42° from a). The plasmon is given for light polarised in the direction in which the crystal conducts best. That polarisation's ε₁ first rises through zero at 1.49 eV, but with an ε₂ of 2.6 that is too damped to count as a plasmon. With such a loss a zero counts only if its width is under a fifth of its energy, and this one's width is 0.33 eV. The lowest zero that is sharp, or has little loss, is the plasmon at 11.41 eV.", "Up to 8 eV, the mean ε₂ of the transitions between bands has local peaks of 8.3 at 2.1 eV and 9.8 at 3.7 eV. For light polarised in the direction in which the crystal conducts best, the ε₂ of the transitions between bands is already over 1 at 0.3 eV, the lowest energy that is looked at, so no onset is given. But it falls under 1 higher up. Counting only energies below 5 eV, it stays there longest from 0.84 eV, and that stretch ends at 1.09 eV. A clear window, in which it stays under 1 just above the plasmon, is looked for only where the plasmon lies under 5 eV.", "At 633 nm, depending on the polarisation, the reflectance runs from 30 to 38%, a contrast of 9 points by the unrounded values.", "Between 0.5 and 5 eV, a small sphere of it in water absorbs with its most prominent peak at 1.29 eV, where its cross-section for each volume is 19 μm² per μm³ and ε is −3.4 + 2.6i for the polarisation that absorbs most. By 5 eV that cross-section has risen further, to 56. The sphere's plasmon needs ε₁ near −3.5 and a small ε₂.", "From 0.3 eV, the lowest energy that is looked at, to 1.33 eV the crystal is hyperbolic: ε₁ is negative for one polarisation and positive for another, and in both larger in size than ε₂. The loss matters least at 0.92 eV, where ε is −17 + 3.0i along b and 11 + 1.1i at 54° from c. Its upper end is set by the negative ε₁, and just beyond it ε is −2.5 + 2.6i along b.", "Its free electrons move almost only along one direction. Such a metal often opens a gap by a Peierls distortion, which needs a larger cell or less symmetry than the relaxation allows."]}, "run_times": {"this_property": ["r²SCAN+rVV10 single point with independent-particle optics (14 atoms, 168 k-points, 84-point k-mesh for the optics, 196 bands, k·p interpolation between the k-points): 44 s on 16 vCPUs (AMD EPYC)."]}}